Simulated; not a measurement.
{"fragment": "CH3N(CH)NH2", "formula": "C2H6N2", "face": "Ni(111)", "about": "Part of a network of reactions for the thermal atomic layer deposition of Ni on itself. The slab was cut from the crystal at rev-vdW-DF2's lattice (a = 3.497 Å), and is 6.1 Å thick, with its lowest 50% of atoms held. It's a magnet in rev-vdW-DF2, with up to 0.7 μB on an atom, and the learned potentials that proposed its structures take no spin. In rev-vdW-DF2's tests of this slab with Cl, CO and an adatom, a finer k-mesh than the energies' moved an energy of adsorption by up to 0.01 eV (0.8%), a wider cell (where the site was the same) by 0.007 eV (0.4%), and more held layers by 0.01 eV (0.6%), where the percentages are of those energies' mean size. r²SCAN+rVV10 makes the clean slab a stronger magnet than rev-vdW-DF2 does (0.81 μB an atom against 0.65), and can stand apart on it: counted from CH₄ and H₂, it puts a C atom 0.48 eV higher, against at most 0.13 on the pure metals without spin.", "method": "Plane-wave PAW DFT. rev-vdW-DF2 made the structures and vibrations, from starts that learned potentials proposed, and r²SCAN+rVV10, optB88-vdW and RPBE are single points on those structures. optB88-vdW is close kin to rev-vdW-DF2, so their agreement shows little, and RPBE has no dispersion, so it binds large fragments too weakly. A star marks what is adsorbed. Each fragment is alone in its cell on a clean face, where a film that grows is crowded and rough. Energies are electronic, with no zero-point energy unless they say so. The slab is Ni64, with its lowest 32 atoms held, in a cell of 0.85 nm² by 25 Å, with a dipole correction. Its k-mesh is 2×2 shifted for structures and 3×3 shifted for energies, which are extrapolated from a Gaussian smearing of 0.2 eV. Each energy had a search for lower electronic states. rev-vdW-DF2's also tested for a magnet, and the other methods have spin only where it found one. Free molecules and solids were relaxed in rev-vdW-DF2 too, in cells and meshes of their own, and each method has one cutoff for them and the slab. Atoms count as bonded within 1.22 times the sum of their covalent radii plus 0.1 Å, and hollows of different stacking aren't told apart. Wavenumbers are with the slab held still, so by the reduced mass the stretch of a bond to one of its atoms is too low, by up to about half where that atom is much the lighter.", "search": "The learned potential PET-MAD relaxed 112 starts, which were made by docking it at random sites. It then tried 64 changes to the lowest. Another learned potential relaxed 144 more starts. DFT relaxed 5 of the proposed structures.", "known_errors": ["Against 9 binding energies of H, O and small molecules on Ru, Rh and Ir, derived from measurements, the mean absolute error was 0.33 eV (29% of the mean size) in rev-vdW-DF2, 0.49 (43%) in r²SCAN+rVV10, 0.33 (29%) in optB88-vdW and 0.29 (25%) in RPBE. In rev-vdW-DF2, all of them were too strong. RPBE's error is mostly that of NH₃ and two alkanes, which it binds too weakly or not at all. In rev-vdW-DF2, 7 differences between them of over 0.2 eV (0.61 on average) were 25% off, and 100% had the right sign. So rev-vdW-DF2 missed our pass mark (0.2 eV and 25%, with differences under 50% off and 85% right in sign). Trends between faces are barely tested. No measured case had a halogen, a precursor or a large ligand, or was on Mo or a compound.", "A random 75 early fragments were searched again, about three times as hard and from another seed. In rev-vdW-DF2 that found a state over 0.1 eV lower (3% of a mean formation energy) in 6 of them, by at most 0.8 eV. The larger ones among them had had about 50 to 65 starts on PET-MAD, where later ones have 112."], "first_starts_that_became_something_else_on_PET-MAD": {"CH3N(C)NH2* + H*": 4}, "formation_energy_eV": {"reaction": "2 CH4(g) + 2 NH3(g) → CH3N(CH)NH2* + 4 H2(g)", "rev-vdW-DF2": 2.83, "r²SCAN+rVV10": 3.21, "optB88-vdW": 2.82, "RPBE": 4.39, "range": "1.57 eV, 47% of their mean size (0.39 eV without RPBE)", "signs": "agree"}, "in_rev-vdW-DF2": {"bonded": "C to 2 Ni; N to 1 Ni", "bonds_to_the_slab_Å": {"C1–Ni(s)": [1.94, 1.95], "N8–Ni(s)": [2.01]}, "own_bonds_Å": {"C1–N3": 1.38, "N3–C4": 1.45, "N3–N8": 1.42}, "bader_charge_e": -0.05, "bader_charges_e": {"C1": 0.16, "N3": -0.74, "C4": 0.34, "N8": -0.67}, "work_function_eV": {"clean": 5.33, "with_it": 3.58}, "d_band_centre_of_the_bonded_atoms_when_clean_eV": -1.46, "moment_of_the_cell_μB": {"clean": 41.45, "with_it": 40.28}, "largest_move_of_a_slab_atom_Å": 0.11, "wavenumbers_cm-1": "62 96 117 157 231 243 295 299 516 530 647 772 817 997 1045 1084 1111 1225 1301 1311 1404 1428 1449 1571 2891 2895 2980 3045 3210 3319", "poses_and_their_eV_above_it_on_the_structures_mesh": [["C to 2 Ni; N to 1 Ni", 0.0], ["C to 3 Ni; N to 1 Ni (×2)", 0.04], ["C to 2 Ni; N to 1 Ni (×2)", 0.08]], "structure_Å": "C1 0.00 0.00 1.59; H2 0.02 -0.97 2.13; N3 -0.01 0.98 2.56; C4 0.46 0.76 3.92; H5 -0.07 1.43 4.61; H6 0.27 -0.28 4.20; H7 1.55 0.96 4.00; N8 0.08 2.32 2.10; H9 0.98 2.74 2.37; H10 -0.68 2.88 2.52; Ni(s) -1.21 0.20 0.10; Ni(s) 1.23 0.19 0.09; Ni(s) 0.00 2.42 0.09"}, "run_times": ["a search for a fragment's poses with the learned potential PET-MAD (74 atoms): 556 s on 16 vCPUs (Intel Xeon).", "relaxations with a learned potential, and not DFT (74 atoms): 26 s on one shared H100.", "rev-vdW-DF2 relaxation of a slab, 6 runs (64 to 74 atoms): 78 to 389 s each on 16 vCPUs (AMD EPYC, Intel Xeon).", "rev-vdW-DF2 single point on a slab, with a search for lower electronic states, 4 runs (64 to 74 atoms): 123 to 290 s each on 16 vCPUs (AMD EPYC).", "r²SCAN+rVV10 single point on a slab, with a search for lower electronic states, 2 runs (64 to 74 atoms): 859 to 1,117 s each on 16 vCPUs (AMD EPYC, Intel Xeon).", "optB88-vdW single point on a slab, with a search for lower electronic states, 2 runs (64 to 74 atoms): 156 to 463 s each on 16 vCPUs (AMD EPYC, Intel Xeon).", "RPBE single point on a slab, with a search for lower electronic states, 2 runs (64 to 74 atoms): 168 to 187 s each on 16 vCPUs (AMD EPYC, Intel Xeon).", "rev-vdW-DF2 force constants of an adsorbate by finite differences in the DFT code, 2 runs (74 atoms): 658 to 866 s each on 16 vCPUs (AMD EPYC)."]}